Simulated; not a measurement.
{"formula": "ThAm2O6", "space_group": "P-3m1", "property": "plasma frequency and Fermi velocity", "method": {"name": "r²SCAN", "program": "The DFT code and BoltzTraP2 26.3.1", "known_error": "In our tests on 28 metals, its plasma frequencies missed the measured ones by 13% in the median and were mostly too high, most of all in the magnets Fe and FeSn, at 1.7 and 2.6 times the measured."}, "notes": ["BoltzTraP2 interpolated the bands from 449 irreducible k-points. The sums over the Fermi surface are at 300 K, without spin–orbit coupling. The plasma frequency is Drude's, unscreened. All electrons are taken to have one mean free path λ, which isn't calculated. Correlations that make electrons heavier are left out.", "In reality an actinide's 5f bands are much changed by spin–orbit coupling and by correlation, which are left out, so these figures are only a rough guide wherever those bands reach the Fermi level.", "These are the figures of the magnetic order that is given, and can change much with that order.", "The remaining notes are on the crystal's structure and ground state.", "Nearly all the compounds of Am from which the hull is built are copies of like elements' compounds, so a missing competing phase is likelier than usual.", "A partly filled 5f shell has several states in r²SCAN, and a calculation can end in one that is up to 0.1 eV per atom above the lowest, with another gap and another ranking of the magnetic orders. In our tests against measurement, r²SCAN bound trivalent americium too weakly, by about 0.8 eV for each Am atom, and tetravalent by 0.4. So it can make americium divalent where it really isn't.", "r²SCAN can give a metal moments that are too large, or that the real one lacks, and can choose the wrong order."], "caution": "The crystal's structure or ground state is in some doubt; see the notes after the results.", "structure": {"cell": {"a": 3.859, "c": 9.482}, "sites": [["Th", "1a", 0, 0, 0], ["Am", "2d", "1/3", "2/3", 0.3381], ["O", "2c", 0, 0, 0.259], ["O", "2d", "1/3", "2/3", 0.0887], ["O", "2d", "1/3", "2/3", 0.581]], "relaxed_in": "r²SCAN", "starting_structure": "a guess, made by putting other elements into another crystal's structure, with its cell estimated from like compounds, by learned potentials and a fit to DFT's volumes"}, "values": {"plasma_frequency_eV": 1.85, "rms_fermi_velocity_1e5_m_per_s": 1.75, "resistivity_times_mean_free_path_1e-16_ohm_m2": 26.3, "lowest_plasma_frequency_eV": 0.49, "highest_plasma_frequency_eV": 2.24, "resistivity_times_mean_free_path_along_best_axis_1e-16_ohm_m2": 18.2, "resistivity_times_mean_free_path_along_worst_axis_1e-16_ohm_m2": 245, "spin_polarisation_of_current_percent": 100}, "ground_state": {"method": "r²SCAN", "program": "dft", "energy_above_hull_meV_per_atom": 27, "magnetic_order": "ferromagnetic", "kind_of_order_is_decided_in_this_method": false}, "notes_on_the_results": {"notes": ["The plasma frequency is 2.24 eV in the ab plane and 0.49 along c, with a root mean square of 1.85.", "The resistivity times λ is 18.2 × 10⁻¹⁶ Ω m² in the ab plane and 245 along c, with a harmonic mean of 26.3.", "The mean plasma frequency is 1.85 eV for the majority spin and 0.00 eV for the minority spin, which add in squares. In these sums the two spins have 0.58 and 0.00 states per eV and atom. With one relaxation time, the current's spin polarisation is 100%, in favour of the majority spin.", "The remaining notes are on the crystal's structure and ground state.", "The ground state's moments on americium are the spins alone, without the orbital moments that spin–orbit coupling brings. The real moments on americium, and their order, may be quite different, or they may vanish.", "The magnetic order is undecided, since the lowest states are too close to rank with confidence.", "r²SCAN puts the filled 5f levels of americium too high and the empty ones too low, which can close a gap, and then makes its magnetic order unreliable. Such salts are usually insulators, so the real crystal may well have a gap.", "Spin–orbit coupling takes the ground state's density of states at the Fermi level from 0.57 to 0.68 per eV per atom."]}, "run_times": {"this_property": ["r²SCAN single point with band energies, 5 runs (9 atoms, 1,536 k-points, spin-polarised): from 58 s (bands at 204 k-points) to 78 s (bands at 320 k-points) on 16 vCPUs (Intel Xeon), summing to 5.7 min.", "BoltzTraP2, band interpolation and Boltzmann transport, 3 runs (9 atoms, 6 bands): from 4 s (69 irreducible k-points) to 6 s (449 irreducible k-points) on 4 vCPUs (AMD EPYC), summing to 15 s.", "Together these used 92 vCPU-minutes."]}}